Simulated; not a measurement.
{"formula": "Zr4NiAg", "space_group": "P4/mcc", "property": "electric field gradients and quadrupole couplings", "method": {"name": "r²SCAN", "program": "our DFT code", "known_error": "In our tests on 74 crystals, 83 quadrupole couplings of various elements lay typically 10% from the measured ones, and within 25% four times in five, though small ones can be far off."}, "notes": ["The gradients are for atoms at rest. Vzz is the tensor's principal value of largest size. A coupling is the size of eQVzz/h, for the isotope's tabulated quadrupole moment Q (Stone, IAEA, INDC(NDS)-0833, 2021).", "The gradient at Ni is less sure than the known error says. In our repeats of gradients over 0.3 × 10²¹ V/m² that passed our other checks, our DFT code's and VASP's sizes differed by over a quarter at 17 of 48 sites of Ni and 12 of 44 of Ir, against 4% of all others."], "caution": "Some of these results are doubtful; see the notes after them.", "values": {"sites": {"Zr": {"Vzz_1e21_V_per_m2": -5.39, "asymmetry": 0.92, "isotope": "91Zr", "quadrupole_coupling_size_MHz": 23.0, "highest_NQR_line_MHz": 6.15}, "Ni": {"Vzz_1e21_V_per_m2": 1.74, "asymmetry": 0.0, "Vzz_axis": "along c (towards a neighbouring Ni)", "isotope": "61Ni", "quadrupole_coupling_size_MHz": 6.83, "highest_NQR_line_MHz": 3.41}, "Ag": {"Vzz_1e21_V_per_m2": -2.66, "asymmetry": 0.0}}}, "structure": {"cell": {"a": 6.681, "c": 5.338}, "sites": [["Zr", "8m", 0.1453, 0.3277, 0], ["Ni", "2a", 0, 0, 0.25], ["Ag", "2c", 0.5, 0.5, 0.25]], "relaxed_in": "r²SCAN", "starting_structure": "a guess, made by putting other elements into a known structure and scaling its cell"}, "ground_state": {"method": "r²SCAN", "program": "our DFT code", "energy_above_hull_meV_per_atom": 60, "magnetic_order": "none"}, "notes_on_the_results": {"notes": ["By Löwdin's projections, Ni's d orbitals hold 8.78 electrons, and dxy + dx²−y² − (dxz + dyz)/2 − dz² is +0.04, with z along the axis of Vzz. These counts move charge from anions to cations, so they compare only between sites with like neighbours, and to about 0.03 electron. A positive imbalance makes Vzz more positive, but uneven p orbitals, which aren't counted, often outweigh it.", "At Zr and Ag, a coarser mesh of k-points may change the gradient by up to a quarter, or by 0.04 × 10²¹ V/m² where it is small.", "Where the asymmetry is near 1, Vzz's sign and axis say little."]}, "run_times": {"this_property": ["Our DFT code, r²SCAN single point with electric field gradients (12 atoms, 768 k-points): 13 s on 16 vCPUs (AMD EPYC).", "Our DFT code, r²SCAN single point with electric field gradients (12 atoms, 360 k-points): 22 s on 4 vCPUs (AMD EPYC).", "Our DFT code, r²SCAN single point (12 atoms, 360 k-points): 29 s on 4 vCPUs (AMD EPYC).", "Together these used 6.9 vCPU-minutes."]}}